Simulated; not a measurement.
{"formula": "LiIn2AsO6", "space_group": "R3", "property": "effective masses", "method": {"name": "r²SCAN without spin–orbit coupling or phonons, as the bare bands' conductivity masses, averaged over each edge's carriers at 300 K", "program": "The DFT code and BoltzTraP2 26.3.1", "known_error": "We have no test on bands as narrow as its holes', whose masses depend strongly on the functional, and whose real carriers often hop as small polarons, while in our tests the electrons' masses of 12 semiconductors were 8% off HSE06's."}, "notes": ["A carrier's mass is the harmonic mean over directions.", "The distance to the next band is the least at one k-point, among the states within 0.1 eV of the edge.", "Coordinates of k are in the reciprocal axes of the conventional cell.", "The remaining notes are on the crystal's structure and ground state.", "The gap in r²SCAN is typically 20 to 30% too narrow, by our tests."], "structure": {"cell": {"a": 5.23, "c": 14.025}, "sites": [["Li", "3a", 0, 0, 0], ["In", "3a", 0, 0, 0.2322], ["In", "3a", 0, 0, 0.7416], ["As", "3a", 0, 0, 0.5348], ["O", "9b", 0.0182, 0.7307, 0.6194], ["O", "9b", 0.0553, 0.3554, 0.1326]], "relaxed_in": "r²SCAN", "starting_structure": "a calculated one from the Alexandria database"}, "values": {"electron_mass_mₑ": 0.3, "electron_masses_by_direction_mₑ": {"in the ab plane": 0.29, "along c": 0.3}, "electron_density_of_states_mass_mₑ": 0.29, "effective_density_of_conduction_states_at_300_K_per_cm3": 3.9e+18, "conduction_bottom_at": "Γ", "distance_to_the_next_conduction_band_eV": 3.42, "hole_mass_mₑ": 4.1, "hole_masses_by_direction_mₑ": {"in the ab plane": 3.9, "along c": 4.8}, "hole_density_of_states_mass_mₑ": 15, "effective_density_of_valence_states_at_300_K_per_cm3": 1.5e+21, "valence_top_at": "near k = (0.22, −0.07, 0.27)", "distance_to_the_next_valence_band_eV": 0.0}, "ground_state": {"method": "r²SCAN", "program": "dft", "energy_above_hull_meV_per_atom": 58, "magnetic_order": "none"}, "run_times": {"this_property": ["r²SCAN single point with band energies, 2 runs (10 atoms, 98 k-points): 6 s (bands at 1 k-point) and 12 s (bands at 78 k-points) on 4 vCPUs (Intel Xeon).", "r²SCAN single point with band energies, 4 runs (10 atoms, 98 k-points): from 8 s (bands at 320 k-points) to 13 s (bands at 279 k-points) on 16 vCPUs (Intel Xeon), summing to 41 s.", "BoltzTraP2, band interpolation and Boltzmann transport (10 atoms, 4 bands, 598 irreducible k-points): 12 s on 4 vCPUs (Intel Xeon).", "Together these used 13 vCPU-minutes."]}}